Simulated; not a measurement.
{"formula": "Sr2Cu0.75Pd0.25O3", "space_group": "Immm", "property": "random alloy", "of": {"alloy": "Sr2Cu1-xPdxO3", "x": 0.25}, "method": {"name": "r²SCAN on a special quasirandom cell of 96 atoms, at 0 K and without the entropy of mixing; the gap is HSE06's without spin–orbit coupling, from that cell's highest filled level to its lowest empty one", "program": "The DFT code, and icet 4.0 for the arrangement", "known_error": "In our tests on nine magnetic oxides of copper, HSE06's gap was always wider than the measured one, by 1.4 eV on average."}, "notes": ["The gap is that of one small arrangement, whose outermost levels may lie on a few atoms, so it can differ in a larger cell.", "In our tests two codes' mixing energies differed by up to 1.3 meV per atom, which here would be 0.04 eV in the interaction parameter.", "Without a U, r²SCAN's gap in a compound with moments on an open d shell can be several times too narrow, or missing.", "r²SCAN can choose the wrong magnetic order for an end member, or give one to a crystal that really has none.", "The cell holds only 4 Pd atoms, so it is a rough stand-in for a random alloy.", "The distances are means over each shared site's 4 nearest atoms.", "Our list of phases has no other structure of this formula, so none was compared.", "r²SCAN binds monovalent Cu in oxides too weakly against divalent Cu and the metal, by about 0.1 eV for each Cu atom in our test against measurement. So it makes Cu₂O unstable against CuO and Cu, though the real one is stable."], "values": {"band_gap_eV": 2.78, "mixing_energy_meV_per_atom": -3.8, "interaction_parameter_eV_per_shared_site": -0.121, "formation_energy_eV_per_atom": -2.312, "net_spin_moment_μB_per_atom": 0.0, "mean_sizes_of_spin_moments_in_atomic_spheres_μB": {"Cu": 0.46}, "density_g_per_cm3": 5.63, "volume_Å3_per_atom": 14.62, "volume_above_vegards_law_percent": 0.0, "mean_nearest_neighbour_distances_Å": {"Cu–O": 1.95, "Pd–O": 2.03}}, "structure": {"cell": {"a": 3.515, "b": 3.935, "c": 12.685}, "sites": [["Sr", "4i", 0, 0, 0.3529], [{"Cu": 0.75, "Pd": 0.25}, "2a", 0, 0, 0], ["O", "2d", 0.5, 0, 0.5], ["O", "4i", 0, 0, 0.1558]], "relaxed_in": "r²SCAN", "starting_structure": "one between the relaxed Sr2CuO3 and Sr2PdO3, both begun in the structure of Sr2CuO3, which is a measured one from the Crystallography Open Database"}, "ground_state": {"method": "r²SCAN", "program": "dft", "energy_above_hull_meV_per_atom": 0}, "notes_on_the_results": {"notes": ["By a learned potential, Sr2PdO3 would distort in this structure and gain 3 meV per atom. Its energy and volume leave that out, while the alloy's cell was free to distort, so the mixing energy may be too low, and the departure from Vegard's law may be the distortion's.", "The cell's spins were started in the antiferromagnetic order that was found for Sr2CuO3. No other start was tried, so a lower state may exist, and a real alloy's spins may be disordered. The mixing energy is taken from each end member's own lowest state, which for Sr2PdO3 has no moments.", "The structure is the supercell's average, in Sr2CuO3's symmetry, and the atoms lie up to 0.08 Å from its sites. A learned potential took the relaxation's first steps, and DFT finished it.", "The formation energy is relative to fcc Sr (ferromagnetic in r²SCAN, unlike the real metal; the moments lower it by about 8 meV per atom), fcc Cu, fcc Pd (ferromagnetic in r²SCAN, unlike the real metal; the moments lower it by about 10 meV per atom) and O₂ molecules."]}, "run_times": {"this_property": ["r²SCAN single point, 15 runs: from 4 s (6 atoms, 336 k-points, light settings) to 14 s (12 atoms, 240 k-points, spin-polarised) on 4 vCPUs, summing to 1.9 min.", "r²SCAN single point, 5 runs (spin-polarised): from 5 s (12 atoms, 200 k-points, light settings) to 6.7 min (96 atoms, 40 k-points) on 16 vCPUs (AMD EPYC), summing to 7.1 min.", "r²SCAN relaxation, 4 runs: from 10 s (6 atoms, 480 k-points, 5 steps) to 16 s (12 atoms, 60 k-points, spin-polarised, 6 steps) on 4 vCPUs, summing to 51 s.", "r²SCAN relaxation, 2 runs (spin-polarised): 11 s (6 atoms, 480 k-points, 6 steps) and 4.5 min (96 atoms, 18 k-points, 4 steps) on 16 vCPUs (AMD EPYC).", "r²SCAN single point with band energies, 6 runs (spin-polarised): from 14 s (12 atoms, 240 k-points, bands at 15 k-points) to 23 min (96 atoms, 40 k-points, bands at 105 k-points) on 16 vCPUs (AMD EPYC), summing to 50 min.", "r²SCAN single point with band energies, 2 runs (6 atoms, 243 k-points): 10 s (bands at 23 k-points) and 11 s (bands at 216 k-points) on 4 vCPUs (AMD EPYC).", "The learned potential PET-MAD, first guess at the structure, which DFT may not use (6 atoms): 14 s on 4 vCPUs (AMD EPYC).", "The learned potential PET-OMat, relaxations of the shaken end members, with the choice of their supercell (96 atoms): 94 s on 4 vCPUs (AMD EPYC).", "icet and the learned potential PET-OMat, search for a special quasirandom structure, and its relaxation to start DFT from (96 atoms): 51 s on 4 vCPUs (AMD EPYC).", "HSE06 single point with band energies (96 atoms, 4 k-points, bands at 3 k-points, spin-polarised): 7.4 min on 32 vCPUs (AMD EPYC).", "Together these used 21 vCPU-hours.", "Its runs, timed or not, include those on its pure end members."]}}